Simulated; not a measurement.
{"formula": "Ti8O13", "space_group": "R-3", "property": "magnetic ground state among collinear orders", "method": {"name": "r²SCAN+U (U = 1.4 eV on Ti)", "program": "dft", "known_error": "On oxides and halides with a U in our tests, it told rightly whether a magnet has a net moment or is an antiferromagnet in 158 of 184, missed measured ordered moments by 0.3 μB on average, and gave an order to 10 of 11 that really have none."}, "notes": ["The moments are spins alone, and a site's is that within a sphere whose radius is about 0.4 of its atom's shortest bond.", "A label such as Ti1 counts that element's sites, in the structure's order.", "A U can give moments to a compound with one d electron that really has none, as it does the metal SrVO₃, and VO₂, whose ions really pair."], "caution": "Some of these results are doubtful; see the notes after them.", "values": {"magnetic_order": "antiferromagnetic", "kind_of_order_is_decided_in_this_method": true, "net_moment_μB_per_formula_unit": 0.0, "site_moments_μB": {"Ti1": [0.06, -0.06], "Ti2": [0.63, -0.63], "O1": [0.05, -0.05]}, "list_of_orders": [{"order": "the ground state's order (spins opposed in none of the Ti2–Ti2 pairs at 3.01 Å, all at 3.13 Å, all at 3.92 Å and none at 4.42 Å)", "energy_meV_per_magnetic_atom": -7.3}, {"order": "spins opposed in 1/3 of the Ti2–Ti2 pairs at 3.01 Å, none at 3.13 Å, 2/3 at 3.92 Å and all at 4.42 Å", "energy_meV_per_magnetic_atom": -4.8}, {"order": "spins opposed in 1/3 of the Ti2–Ti2 pairs at 3.01 Å, all at 3.13 Å, 1/3 at 3.92 Å and all at 4.42 Å", "energy_meV_per_magnetic_atom": -1.6}, {"order": "spins opposed in none of the Ti2–Ti2 pairs at 3.01 Å, 1/3 at 3.13 Å, 1/3 at 3.92 Å and none at 4.42 Å", "energy_meV_per_magnetic_atom": -1.6}, {"order": "spins opposed in all of the Ti2–Ti2 pairs at 3.01 Å, all at 3.13 Å, all at 3.92 Å and all at 4.42 Å", "energy_meV_per_magnetic_atom": -1.1}, {"order": "parallel spins", "energy_meV_per_magnetic_atom": 0}]}, "structure": {"cell": {"a": 7.906, "c": 14.032}, "sites": [["Ti", "6c", 0, 0, 0.271], ["Ti", "18f", 0.0141, 0.2433, 0.9159], ["O", "3a", 0, 0, 0], ["O", "18f", 0.0177, 0.2007, 0.1684], ["O", "18f", 0.0822, 0.2398, 0.666]], "relaxed_in": "r²SCAN+U (U = 1.4 eV on Ti)", "starting_structure": "a calculated one from the Materials Project"}, "ground_state": {"method": "r²SCAN+U", "program": "dft", "energy_above_hull_meV_per_atom": 29}, "notes_on_the_results": {"notes": ["By their coarse meshes of k-points, the list's energies can be several meV off.", "Spins are parallel out to 3.01 Å, and opposed in all of the Ti2–Ti2 pairs at 3.13 Å and in none at 3.24 Å. The spins form (001) layers 2.4 Å apart, two up and two down. The pairs that O bridges at over 140° are Ti–O–Ti at 3.92 Å (150°), all opposed; and Ti–O–Ti at 4.42 Å (180°), all parallel.", "This is the lowest state found from 14 collinear starts. The list's distances and energies, per magnetic atom, are from rougher runs with fewer k-points, on the structure relaxed from parallel spins. With the full k-points, and relaxed only where that promised a gain, this state lies 7.3 meV per magnetic atom below parallel spins. The list leaves out further states, from −0.7 up. The atoms that count as magnetic here are 3/4 of the Ti.", "The electrons with a U may settle in several states, and this is the lowest that a search found in this cell."]}}